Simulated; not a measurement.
{"formula": "KGeH2F8", "space_group": "P-1", "property": "effective masses", "method": {"name": "r²SCAN without spin–orbit coupling or phonons, as the bare bands' conductivity masses, averaged over each edge's carriers at 300 K", "program": "The DFT code and BoltzTraP2 26.3.1"}, "notes": ["A carrier's mass is the harmonic mean over directions.", "The distance to the next band is the least at one k-point, among the states within 0.1 eV of the edge.", "A density-of-states mass is that of one band with both spins which would hold as many carriers.", "The moments are held in their order, which a real crystal may have lost at 300 K. Another order, even of nearly the same energy, can halve or double a heavy mass.", "Values are capped at 50 mₑ. A heavier mass is only rough, and the interpolation's noise can make it far too light.", "Coordinates of k are in the reciprocal axes of the conventional cell.", "The remaining notes are on the crystal's structure and ground state.", "Where the moments lie on non-metals, the gap in r²SCAN can be far narrower than a hybrid functional's.", "r²SCAN can choose the wrong magnetic order, or give one to a crystal that really has none."], "caution": "Some of these results are doubtful; see the notes after them.", "values": {"electron_mass_mₑ": 19, "electron_masses_by_direction_mₑ": {"at 8° from the normal to the ac plane": 7.5, "at 5° from a": 49, "normal to the ab plane": "over 50"}, "electron_density_of_states_mass_mₑ": 11, "effective_density_of_conduction_states_at_300_K_per_cm3": 9.4e+20, "conduction_bottom_at": "zone-boundary point k = (0.5, 0, −0.5)", "distance_to_the_next_conduction_band_of_its_spin_eV": "over 5", "distance_to_the_conduction_bottom_of_the_other_spin_eV": "over 5", "hole_mass_mₑ": 40, "hole_masses_by_direction_mₑ": {"at 10° from [1−1−1]": 23, "at 13° from [1−11]": 38, "at 18° from [110]": "over 50"}, "hole_density_of_states_mass_mₑ": 20, "effective_density_of_valence_states_at_300_K_per_cm3": 2.3e+21, "valence_top_at": "near k = (−0.31, 0.08, 0.34)", "distance_to_the_next_valence_band_of_its_spin_eV": 0.1, "distance_to_the_valence_top_of_the_other_spin_eV": 0.03}, "structure": {"cell": {"a": 5.101, "b": 4.752, "c": 6.83, "alpha": 83.76, "beta": 90.35, "gamma": 76.43}, "sites": [["K", "1a", 0, 0, 0], ["Ge", "1g", 0, 0.5, 0.5], ["H", "2i", 0.4518, 0.1931, 0.2887], ["F", "2i", 0.048, 0.5217, 0.7535], ["F", "2i", 0.1091, 0.8523, 0.4264], ["F", "2i", 0.3402, 0.3081, 0.4866], ["F", "2i", 0.5009, 0.1304, 0.1638]], "relaxed_in": "r²SCAN", "starting_structure": "a calculated one from the Alexandria database"}, "ground_state": {"method": "r²SCAN", "program": "dft", "energy_above_hull_meV_per_atom": 64, "magnetic_order": "ferromagnetic", "kind_of_order_is_decided_in_this_method": false}, "notes_on_the_results": {"notes": ["The conduction band comes within 0.02 eV of its bottom at a point near k = (−0.31, 0.08, 0.34) too.", "Electrons, whose edge lies at the zone-boundary point k = (0.5, 0, −0.5): 7.47 mₑ at 8° from the normal to the ac plane, 48.6 at 5° from a and 490 normal to the ab plane, with a harmonic mean of 19.2. Their band comes within 0.02 eV of that edge at a point near k = (−0.31, 0.08, 0.34), where the gap counts as direct. Their density-of-states mass, that of one band with both spins which would hold as many carriers as all their valleys do, is 11.2 mₑ. At the edge's own wavevector, the next band of its spin lies 7.37 eV higher. Among the states within 0.1 eV of the edge, that vertical distance falls to about 6.20 eV. The other spin's edge lies about 6.18 eV higher.", "Holes, whose edge lies at a point near k = (−0.31, 0.08, 0.34): 23.1 mₑ at 10° from [1−1−1], 37.8 at 13° from [1−11] and 180 at 18° from [110], with a harmonic mean of 39.8. Their density-of-states mass, that of one band with both spins which would hold as many carriers as all their valleys do, is 20.3 mₑ. At the edge's own wavevector, the next band of its spin lies 0.30 eV lower. Among the states within 0.1 eV of the edge, that vertical distance falls to about 0.10 eV. The other spin's edge lies about 0.03 eV lower.", "The gap of these bands, 1.00 eV, is well under HSE06's, 2.75, so their edges may be other states than the real ones, or have other shapes.", "The remaining notes are on the crystal's structure and ground state.", "The crystal's relaxation moved far from the starting structure.", "The magnetic order is undecided, since the lowest states are too close to rank with confidence."], "on_the_method": {"known_error": "We have no test on magnets or on bands as narrow as its electrons' and holes', whose masses depend strongly on the functional, and whose real carriers often hop as small polarons."}}, "run_times": {"this_property": ["r²SCAN single point with band energies, 5 runs (12 atoms, 240 k-points, spin-polarised): from 16 s (bands at 227 k-points) to 28 s (bands at 320 k-points) on 16 vCPUs (Intel Xeon), summing to 1.8 min.", "BoltzTraP2, band interpolation and Boltzmann transport (12 atoms, 12 bands, 350 irreducible k-points): 7 s on 4 vCPUs (AMD EPYC).", "Together these used 30 vCPU-minutes."]}}